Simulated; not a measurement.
{"material": "amorphous SiO₂/largely crystalline HfO₂ with an oxide layer of 50% B and 50% Ra", "family": "dipole layers between amorphous silica and largely crystalline hafnia", "design": {"dopant": "Ra", "codopant": "B", "share": 50}, "added_cations_1e14_per_cm2": {"B": 3.63, "Ra": 3.63}, "method": "Learned potentials made this structure. NEP89 quenched the two films, and PET-MAD relaxed them, and then, with every mass set to 25 u, melted the middle of the stack at 5000 K, held it at 3200 K for 4.5 ps, cooled it to 1400 K in 9 ps and then to 100 K, and relaxed it. r²SCAN at 500 eV (PAW, Γ point, dipole correction) then relaxed it for up to 12 steps, towards 0.12 eV/Å. Atoms tagged 0 stayed where the potentials put them, and those tagged 2 moved as one body. The undoped stacks' and crystalline oxides' values were calculated beforehand in the DFT code, with the same PAW files. A threshold shift is the vacuum step of a blank, which is the same stack with a layer of HfO₂, less this stack's.", "check_against_measurements": "This method missed its check: for six elements, differences between mean shifts were 0.32 V off, where 0.25 was allowed and predicting no change gives 0.44. That supports a large change's direction, and not its size. The other quantities are unchecked. No measured shift was compared for B. No measured shift was compared for Ra.", "limits": "There is no silicon channel, gate metal or fixed charge, and the layer was put at the interface by hand. The potentials have no explicit long-range electrostatics. PET-MAD's energies favour large dipoles more than r²SCAN's do, so it probably exaggerates differences between layers. The slab's free faces can set its gap. The melt's height is fixed by an assumed volume for each oxide, which the added thickness mostly repeats.", "note": "This is one small glass. Its step scatters from glass to glass by 0.6 to 1.2 V, depending on the layer, so only the mean of many is a prediction. A state's shares are as the DFT code divides it among the atoms, and another division would give other shares.", "zero_of_the_shifts": "The blank only adds HfO₂ to HfO₂, which should shift nothing, yet its vacuum step lies 0.26 ± 0.05 V from that of the stack with no layer, for an unknown cause. So the zero of these shifts is unsure by about that much, and those from the blank were mostly more negative than the measured ones.", "threshold_shift_of_all_cells_V": {"mean": -0.933, "standard_error": 0.08, "cells": 128, "mean_from_the_stack_with_no_layer": -0.669}, "r2SCAN": {"vacuum_step_hafnia_less_silica_eV": 2.246, "slab_gap_eV": 0.247, "highest_filled_state_shares": {"Si": 0.0, "O": 0.93, "Hf": 0.06, "B": 0.0, "Ra": 0.01}, "lowest_empty_state_shares": {"Si": 0.47, "O": 0.53, "Hf": 0.0, "B": 0.0, "Ra": 0.0}, "threshold_shift_V": -4.041, "largest_force_left_eV_per_angstrom": 3.367, "dopants": {"B": {"effective_coordination_number": 2.56, "oxygen_bond_angstrom": 1.361, "share_of_its_oxygens_on_Si": 0.45, "share_of_its_oxygens_on_Hf": 0.18}, "Ra": {"effective_coordination_number": 5.17, "oxygen_bond_angstrom": 2.751, "share_of_its_oxygens_on_Si": 0.0, "share_of_its_oxygens_on_Hf": 0.76}}, "Si_O_Si_bridges": 45, "oxygens_on_one_Si": 5, "O_O_bonds": 0}, "structure_from_the_learned_potentials": {"cell_angstrom": [10.5, 10.5, 29.0], "elements": "Si O O Si O O Si O O O O O O O O O O O Si Si O Si O O O O Si Si O O Si O O Si Si O Si O Si Si O O O O Si Si O O O O O O O Si Si O O O Si Si Si O O Si O O O Si O O O Si O O O O Hf O O O O Hf O O O O Hf O O O O O O Hf O Hf O O Hf O O O O Hf Hf Hf Hf Hf O Hf Hf Hf Hf O Hf Hf Hf O Hf O O O O Hf O Hf O O O O O O O O O O Hf O O Hf O Hf O O O O B O Ra O O O B Ra O Ra O Ra B B O O", "tags": "001001101000110110010000100110111011001001111000011011011100100101110101111211211112112222121222212212221121211121221122111221112212122211222112111111111111111111", "positions_angstrom": [[9.808, 4.388, 5.914], [6.827, 3.411, 7.708], [9.776, 6.824, 11.974], [0.954, 9.727, 6.362], [6.502, 7.398, 5.366], [4.887, 6.537, 9.748], [2.901, 4.502, 9.08], [2.878, 5.903, 8.27], [8.666, 7.701, 9.681], [0.759, 0.532, 5.376], [5.803, 4.938, 5.918], [9.678, 7.114, 7.37], [5.16, 5.604, 12.14], [5.756, 9.863, 13.734], [9.866, 4.404, 7.529], [3.188, 8.41, 9.121], [9.127, 1.407, 11.924], [4.779, 7.23, 7.203], [6.358, 0.833, 6.35], [8.75, 0.074, 11.058], [8.28, 4.0, 5.52], [10.03, 7.358, 5.807], [0.396, 3.266, 5.422], [7.738, 0.859, 7.249], [6.178, 3.756, 10.384], [0.888, 8.255, 5.681], [6.811, 3.658, 6.112], [9.883, 7.938, 10.772], [2.288, 9.909, 11.05], [4.859, 0.7, 7.066], [10.417, 4.055, 8.991], [3.097, 7.346, 11.535], [6.125, 1.631, 12.436], [3.263, 0.778, 7.5], [5.799, 3.706, 8.877], [3.152, 4.819, 10.653], [3.914, 7.117, 8.546], [10.159, 9.804, 7.384], [5.966, 0.025, 12.282], [6.037, 6.415, 6.561], [4.265, 3.652, 8.527], [9.688, 4.027, 12.245], [4.83, 10.25, 11.143], [1.519, 3.757, 8.87], [4.043, 6.112, 11.101], [0.844, 1.93, 6.227], [7.196, 6.24, 7.72], [6.655, 10.052, 5.369], [10.175, 5.834, 5.24], [1.115, 2.275, 11.714], [10.043, 5.326, 9.946], [2.39, 1.992, 6.79], [0.866, 7.848, 10.136], [3.457, 0.507, 10.699], [7.415, 8.677, 5.763], [9.769, 9.386, 11.448], [9.785, 2.857, 9.883], [3.335, 0.893, 9.116], [9.21, 0.554, 7.896], [8.287, 7.394, 8.138], [10.1, 2.63, 11.485], [6.299, 2.237, 5.505], [8.869, 8.301, 5.119], [2.323, 8.4, 10.516], [10.222, 1.77, 7.426], [7.712, 5.501, 11.352], [7.316, 10.034, 11.525], [6.442, 4.65, 11.792], [7.6, 8.695, 7.405], [8.906, 0.354, 9.468], [2.43, 9.941, 7.03], [9.326, 5.37, 11.419], [6.34, 2.802, 19.957], [6.2, 9.835, 16.137], [0.961, 5.447, 18.242], [6.28, 9.048, 23.87], [8.014, 6.94, 19.723], [4.413, 5.551, 18.2], [2.782, 9.051, 23.872], [9.743, 0.261, 20.126], [7.872, 8.283, 18.1], [1.071, 6.762, 19.775], [9.75, 2.786, 20.141], [4.527, 6.645, 21.868], [9.579, 9.477, 16.34], [6.232, 8.055, 19.924], [4.525, 2.647, 23.444], [9.778, 6.609, 23.829], [1.029, 9.37, 22.059], [2.779, 3.796, 23.881], [6.674, 3.79, 13.099], [6.276, 1.354, 23.815], [8.293, 5.61, 18.242], [2.779, 10.485, 22.338], [1.021, 1.399, 21.859], [6.281, 10.486, 22.342], [4.525, 1.395, 21.858], [1.096, 0.063, 18.247], [9.78, 10.489, 22.345], [9.78, 9.053, 23.876], [9.827, 5.518, 20.284], [4.53, 9.368, 22.053], [8.029, 1.398, 21.862], [4.53, 7.901, 23.448], [0.986, 1.574, 19.707], [8.002, 1.68, 19.764], [1.026, 2.647, 23.449], [2.844, 9.513, 18.683], [6.274, 3.796, 23.871], [2.745, 4.19, 18.314], [9.803, 4.18, 18.703], [9.631, 9.58, 18.265], [8.032, 7.902, 23.449], [4.402, 0.306, 18.222], [6.277, 5.236, 22.348], [2.778, 5.237, 22.354], [6.309, 4.317, 18.264], [6.219, 7.796, 14.863], [1.03, 7.903, 23.454], [9.777, 1.357, 23.819], [2.722, 8.023, 20.013], [2.766, 2.697, 19.768], [7.954, 0.349, 18.184], [9.779, 5.239, 22.355], [8.032, 6.647, 21.866], [6.178, 9.481, 18.397], [4.462, 8.29, 18.122], [6.248, 0.238, 20.118], [8.03, 4.121, 22.061], [8.033, 9.37, 22.056], [2.764, 5.485, 20.199], [2.779, 6.608, 23.825], [8.145, 3.039, 18.08], [2.775, 1.354, 23.81], [1.028, 4.123, 22.067], [6.282, 6.606, 23.819], [4.524, 6.861, 19.717], [2.766, 0.242, 20.253], [4.524, 4.118, 22.056], [8.027, 2.65, 23.448], [9.776, 3.798, 23.881], [4.601, 1.73, 19.714], [0.809, 2.888, 18.123], [1.025, 6.65, 21.871], [4.691, 3.001, 18.081], [2.545, 2.797, 13.592], [6.058, 9.123, 14.965], [3.378, 1.829, 11.585], [4.387, 5.825, 15.335], [6.314, 5.545, 20.062], [1.51, 8.018, 17.715], [5.923, 2.263, 14.747], [2.345, 2.346, 12.395], [8.47, 6.977, 15.812], [1.66, 7.004, 15.413], [8.222, 1.322, 15.761], [2.872, 4.019, 16.4], [3.568, 1.744, 15.715], [1.557, 7.472, 16.55], [6.176, 2.519, 13.487], [6.478, 4.883, 16.415], [9.923, 7.973, 19.538]]}, "structure_after_r2SCAN": {"cell_angstrom": [10.5, 10.5, 29.0], "elements": "Si O O Si O O Si O O O O O O O O O O O Si Si O Si O O O O Si Si O O Si O O Si Si O Si O Si Si O O O O Si Si O O O O O O O Si Si O O O Si Si Si O O Si O O O Si O O O Si O O O O Hf O O O O Hf O O O O Hf O O O O O O Hf O Hf O O Hf O O O O Hf Hf Hf Hf Hf O Hf Hf Hf Hf O Hf Hf Hf O Hf O O O O Hf O Hf O O O O O O O O O O Hf O O Hf O Hf O O O O B O Ra O O O B Ra O Ra O Ra B B O O", "tags": "001001101000110110010000100110111011001001111000011011011100100101110101111211211112112222121222212212221121211121221122111221112212122211222112111111111111111111", "positions_angstrom": [[9.808, 4.388, 5.914], [6.827, 3.411, 7.708], [9.846, 6.863, 11.924], [0.954, 9.727, 6.362], [6.502, 7.398, 5.366], [4.888, 6.53, 9.733], [2.91, 4.512, 9.101], [2.878, 5.903, 8.27], [8.696, 7.742, 9.657], [0.759, 0.532, 5.376], [5.803, 4.938, 5.918], [9.678, 7.114, 7.37], [5.23, 5.602, 12.115], [5.459, 10.042, 13.579], [9.866, 4.404, 7.529], [3.205, 8.422, 9.101], [9.142, 1.458, 11.888], [4.779, 7.23, 7.203], [6.358, 0.833, 6.35], [8.757, 0.107, 11.068], [8.28, 4.0, 5.52], [10.03, 7.358, 5.807], [0.396, 3.266, 5.422], [7.738, 0.859, 7.249], [6.221, 3.817, 10.34], [0.888, 8.255, 5.681], [6.811, 3.658, 6.112], [9.919, 7.982, 10.752], [2.354, 9.909, 11.057], [4.859, 0.7, 7.066], [10.45, 4.075, 8.983], [3.12, 7.34, 11.521], [6.167, 1.732, 12.206], [3.263, 0.778, 7.5], [5.796, 3.718, 8.872], [3.177, 4.822, 10.659], [3.914, 7.117, 8.546], [10.159, 9.804, 7.384], [5.938, 0.125, 12.173], [6.037, 6.415, 6.561], [4.265, 3.652, 8.527], [9.775, 4.081, 12.187], [4.916, 10.335, 10.916], [1.543, 3.749, 8.835], [4.085, 6.104, 11.118], [0.844, 1.93, 6.227], [7.196, 6.24, 7.72], [6.655, 10.052, 5.369], [10.175, 5.834, 5.24], [1.146, 2.273, 11.61], [10.119, 5.366, 9.904], [2.39, 1.992, 6.79], [0.897, 7.902, 10.1], [3.477, 0.535, 10.663], [7.415, 8.677, 5.763], [9.813, 9.439, 11.4], [9.784, 2.886, 9.847], [3.276, 0.933, 9.091], [9.21, 0.554, 7.896], [8.287, 7.394, 8.138], [10.132, 2.665, 11.447], [6.299, 2.237, 5.505], [8.869, 8.301, 5.119], [2.364, 8.405, 10.514], [10.222, 1.77, 7.426], [7.78, 5.572, 11.27], [7.351, 10.036, 11.58], [6.526, 4.707, 11.741], [7.6, 8.695, 7.405], [8.877, 0.373, 9.458], [2.43, 9.941, 7.03], [9.392, 5.422, 11.378], [5.65, 2.673, 19.848], [5.674, 9.835, 16.008], [0.267, 5.361, 18.122], [5.588, 8.913, 23.745], [7.294, 6.792, 19.605], [3.702, 5.453, 18.221], [2.09, 8.916, 23.747], [9.057, 0.108, 20.071], [7.203, 8.148, 18.006], [0.413, 6.572, 19.698], [9.055, 2.652, 20.004], [3.834, 6.51, 21.743], [9.261, 9.06, 16.356], [5.548, 7.964, 19.797], [3.833, 2.513, 23.319], [9.086, 6.474, 23.704], [0.336, 9.235, 21.934], [2.086, 3.661, 23.757], [6.952, 3.798, 12.949], [5.584, 1.22, 23.69], [7.538, 5.461, 18.107], [2.087, 10.35, 22.214], [0.328, 1.265, 21.734], [5.588, 10.351, 22.217], [3.832, 1.26, 21.733], [0.337, -0.015, 18.175], [9.088, 10.354, 22.22], [9.088, 8.918, 23.752], [9.1, 5.371, 20.159], [3.837, 9.233, 21.928], [7.337, 1.264, 21.738], [3.838, 7.767, 23.324], [0.3, 1.461, 19.603], [7.304, 1.559, 19.631], [0.334, 2.512, 23.324], [2.152, 9.444, 18.397], [5.581, 3.661, 23.747], [2.019, 4.052, 18.168], [9.098, 4.065, 18.581], [8.974, 9.371, 18.292], [7.339, 7.767, 23.324], [3.717, 0.244, 17.988], [5.584, 5.101, 22.223], [2.085, 5.102, 22.229], [5.597, 4.246, 18.145], [5.469, 7.852, 14.639], [0.337, 7.769, 23.329], [9.084, 1.222, 23.694], [1.983, 7.894, 19.68], [2.059, 2.551, 19.658], [7.38, 0.205, 18.059], [9.086, 5.104, 22.23], [7.34, 6.513, 21.742], [5.547, 9.396, 18.22], [3.857, 8.199, 17.931], [5.56, 0.122, 19.942], [7.337, 3.987, 21.937], [7.34, 9.236, 21.932], [2.046, 5.345, 20.122], [2.087, 6.474, 23.7], [7.462, 2.917, 17.936], [2.082, 1.219, 23.685], [0.336, 3.988, 21.942], [5.59, 6.471, 23.694], [3.838, 6.815, 19.629], [2.115, 0.067, 20.086], [3.832, 3.984, 21.932], [7.334, 2.515, 23.324], [9.084, 3.664, 23.756], [3.896, 1.585, 19.588], [0.103, 2.788, 17.992], [0.332, 6.515, 21.746], [4.001, 2.922, 18.025], [2.581, 3.114, 13.392], [5.545, 9.186, 14.816], [3.414, 1.849, 11.54], [3.344, 6.402, 15.724], [5.642, 5.448, 19.962], [1.039, 8.14, 17.076], [6.572, 2.095, 14.558], [2.38, 2.491, 12.285], [7.616, 6.724, 15.711], [-0.284, 7.295, 15.005], [8.503, 1.189, 15.847], [2.251, 4.049, 16.294], [3.968, 2.06, 15.49], [0.106, 8.023, 15.988], [6.561, 2.49, 13.311], [5.477, 4.839, 16.302], [9.29, 7.798, 19.447]]}, "run_times": ["melt and quench of 2 cells with the learned potential PET-MAD, 64 runs (162 atoms): 3,363 to 5,382 s each on 4 vCPUs (AMD EPYC).", "r²SCAN relaxation, 128 runs (162 atoms): 277 to 1,927 s each on 16 vCPUs (AMD EPYC, Intel Xeon).", "HSE06 single point, 4 runs (162 atoms): 402 to 919 s each on 16 vCPUs (AMD EPYC, Intel Xeon)."]}